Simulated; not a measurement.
{"formula": "CaSb10O10S6", "space_group": "C2/c", "property": "point defect", "of": {"defect": "Eu on Ca's site"}, "method": {"name": "r²SCAN supercell at one k-point, searched from several starting structures in PBEsol, corrected for its size, and set against HSE06's band edges", "program": "VASP 6.6.1, with our DFT code for the band edges and the permittivity, and pydefect 0.10.1 for the correction", "known_error": "Levels of a 4f shell weren't checked against measurement, but in r²SCAN Eu's lay 1.1 and 2.9 eV nearer the valence band, in two crystals, than an empirical model of spectra puts them; formation energies were 0.5 eV off for Schottky and Frenkel pairs, nearly all in halides, and a like calculation of neutral oxygen vacancies was 0.8 eV off."}, "notes": ["Charges from +1 to −1 were calculated, in a supercell of 108 atoms whose images lie 11.4 Å apart. There, at one mean-value k-point, away from Γ, VASP relaxed ten defect structures with PBEsol, and then, with r²SCAN, the best at each charge that the defect held. A relaxation stops, often at its first step in the second functional, once it is predicted to gain under 4 meV more in the first or 8 meV in the second, and that gain is counted. One that runs out of steps may have up to 50 meV left. The size correction (after Kumagai and Oba) uses a static permittivity taken as 15 to 26 by axis. In our DFT code's perturbation theory with r²SCAN a polar vibration is too near zero in frequency to fix the permittivity, and that vibration is taken as real and very soft.", "Where Eu has a partly filled d or f shell, its levels are less sure, since r²SCAN misplaces such a shell. Spin–orbit coupling is left out, though it is strong in the f shell of Eu.", "The remaining notes are on the crystal's structure and ground state.", "The gap in r²SCAN is typically 20 to 30% too narrow, by our tests."], "caution": "Some of these results are doubtful; see the notes after them.", "structure": {"cell": {"a": 25.599, "b": 5.721, "c": 17.142, "beta": 117.58}, "sites": [["Ca", "4e", 0, 0.0513, 0.25], ["Sb", "8f", 0.0484, 0.4932, 0.9096], ["Sb", "8f", 0.0601, 0.056, 0.0836], ["Sb", "8f", 0.097, 0.3885, 0.7501], ["Sb", "8f", 0.1638, 0.1131, 0.4503], ["Sb", "8f", 0.2261, 0.4095, 0.1324], ["O", "8f", 0.0242, 0.1698, 0.4815], ["O", "8f", 0.0298, 0.3844, 0.1796], ["O", "8f", 0.0438, 0.1439, 0.6637], ["O", "8f", 0.0615, 0.2808, 0.8251], ["O", "8f", 0.0824, 0.2451, 0.3717], ["S", "8f", 0.1723, 0.0722, 0.3119], ["S", "8f", 0.1751, 0.2533, 0.6417], ["S", "8f", 0.2043, 0.4836, 0.9742]], "relaxed_in": "r²SCAN", "starting_structure": "a measured one from the Crystallography Open Database"}, "values": {"host_band_gap_eV": 2.5, "stable_charges": [1, 0, -1], "transition_levels": [{"charges": "+1/0", "above_valence_band_eV": 1.27, "below_conduction_band_eV": 1.24}, {"charges": "0/-1", "above_valence_band_eV": 2.13, "below_conduction_band_eV": 0.37}], "formation_energy_with_fermi_level_at_valence_band_top_eV": {"+1": -1.29, "0": -0.02, "-1": 2.11}, "formation_energy_with_fermi_level_in_mid_gap_eV": -0.03, "growth_for_these_energies": {"favours_the_defect": "most", "chemical_potentials_from_elements_at_0_K_eV": {"Eu": -5.0, "Ca": -5.09}, "in_equilibrium_with": ["elemental Sb", "solid Sb₂O₃ from the Materials Project", "solid Sb₂OS₂ from the Materials Project", "solid Eu₅Sb₃O₁₄ (structure by analogy)"]}, "unpaired_electrons": {"+1": 6, "0": 7, "-1": 8}, "capture_of_a_carrier": {"charge_before": 0, "captures": "hole", "zero_phonon_line_eV": 1.27, "relaxation_energy_eV": 0.22, "mean_phonon_energy_meV": 55, "huang_rhys_factor": 4.0, "classical_barrier_to_nonradiative_capture_eV": 1.26, "emission_peak_if_radiative_eV": 1.05, "emission_width_at_300_K_eV": 0.29}}, "ground_state": {"method": "r²SCAN", "program": "our DFT code", "energy_above_hull_meV_per_atom": 0, "magnetic_order": "none"}, "notes_on_the_results": {"notes": ["The perfect crystal gains by a distortion that a defect or a carrier set off in another calculation, so it is probably unstable at 0 K, and these numbers are for the undistorted form.", "Aligned by the mean electrostatic potential, HSE06's valence-band top lies 0.31 eV below r²SCAN's, and its conduction-band bottom 0.18 eV above r²SCAN's, whose gap is 2.02 eV with the supercell's settings. These values leave out spin–orbit coupling, which narrows the ground state's gap by 0.04 eV. Unless it is said below, a deep level stays put while those edges move, so its depth changes by that edge's shift.", "At a charge of +1, with six unpaired electrons and 97% of the atoms' spin on one Eu, it has 8 O at 2.43 to 2.54 Å, where Ca had 8 O at 2.42 to 2.55 Å. At a charge of 0, with seven unpaired electrons and 97% of the atoms' spin on one Eu, it has 8 O at 2.47 to 2.58 Å, where Ca had 8 O at 2.42 to 2.55 Å. At a charge of −1, with eight unpaired electrons and 90% of the atoms' spin on one Eu, it has 8 O at 2.47 to 2.56 Å, where Ca had 8 O at 2.42 to 2.55 Å.", "At a charge of 0 the defect can capture a hole from the valence-band top, which frees 1.27 eV. The atoms then move, by 1.2 amu^½ Å in mass-weighted distance, and give 0.22 eV to phonons, so the emission peaks at 1.05 eV. Of that relaxation, 0.14 eV is the correction for the cell's size, mostly for the ions' polarisation beyond it. The motion and its forces are only those within the cell. By the forces that set off that motion, the phonons' mean energy is 55 meV, and so the Huang–Rhys factor is 4.0. That makes the band 0.26 eV wide at half its height in the cold, and 0.29 eV at 300 K. The two states' parabolas cross 1.3 eV up, which is the classical barrier to capture without light. Any error in HSE06's gap passes into these energies. Stiff modes rule the phonons' mean energy, so the Huang–Rhys factor is a lower bound. This isn't the light of a transition within Eu's own d or f shells, which wasn't calculated. In our tests in GaN, this method's emission peaks were 0.15 to 0.9 eV too low.", "O₂ is taken as no richer than at 1000 K and 1 bar, and all else is at 0 K. With the Fermi level less than 1.29 eV above the valence-band top, or less than 0.40 eV below the conduction-band bottom, its energy is below zero, so it would form until it had pushed the Fermi level back. When neutral it costs about nothing, so it mixes freely with the host.", "By this method, the last electron at a charge of −1 is bound hardly more deeply, if at all, than one that traps itself in the perfect crystal, which gains 0.39 eV with its self-interaction avoided. So it may belong or pass to the host, and that charge may not be stable. Each charge's spin was set by Hund's rule. Only the nearest neighbours are listed, so longer bonds may be left out. HSE06 often makes so wide a gap too narrow, by a few tenths of an eV or, in the widest, by over 2 eV, so levels may lie further from one edge or both than is given, and one just inside the true gap may be missed. The edges' error also passes into the formation energies of charged states, and of those with a shallow or localised carrier."]}, "run_times": {"this_property": ["Our DFT code, HSE06 single point with band energies (54 atoms, 5 k-points, bands at 4 k-points): 12 min on 32 vCPUs (AMD EPYC).", "Our DFT code, r²SCAN single point with band energies (54 atoms, 24 k-points, bands at 4 k-points): 27 s on 16 vCPUs (AMD EPYC).", "Our DFT code, r²SCAN DFPT Γ-point phonons, permittivity and Born charges with their ground state (54 atoms, 24 k-points, further k-points of its own for the field's response): 15 min on 16 vCPUs (AMD EPYC).", "Our DFT code, r²SCAN DFPT Γ-point phonons with their ground state (54 atoms, 60 k-points): 40 min on 16 vCPUs (AMD EPYC).", "pydefect, finite-size charge corrections, 12 runs: 2 to 3 s each on 4 vCPUs (AMD EPYC), summing to 33 s.", "Its runs, timed or not, include those on the perfect crystal, and any on an element, but not those behind its hull of competing phases."]}}